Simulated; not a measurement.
{"formula": "MnBr2", "space_group": "P-3m1", "property": "formation and cohesive energy", "units": {"formation energy": "eV per atom", "cohesive energy": "eV per atom"}, "notes": ["These energies are for 0 K, without zero-point motion, and without spin–orbit coupling unless their method names it.", "The starting structure is a calculated one from the Materials Project, with 3 atoms in the primitive cell.", "The ground states with a U are in r²SCAN+U+rVV10 (U = 1.7 eV on Mn) and PBE+U (U = 3.9 eV on Mn).", "Each ground state has the lowest of a few collinear magnetic orders, which needn't be the real crystal's.", "A method without structure_from relaxed the crystal itself. Its time sums all of its runs on this crystal, with any search of magnetic orders. A method with structure_from starts from that ground state, whose runs its time leaves out, and so does one with relaxed_again_from, which then relaxes the crystal by its own method. Runs on elements and free atoms, which many crystals share, are mostly left out too. Machines differ, so like runs' times can differ severalfold. K-points are counted before symmetry."], "caution": "Some of these results are doubtful; see the notes after them.", "calculated": {"learned potentials": [{"method": "MACE-MPA-0 (a learned potential that was trained on PBE), at its own relaxed structure and not DFT's", "program": "UPET 0.3.1; MACE 0.3.16; ASE 3.30", "values": {"formation energy": -0.806}, "vCPU_hours": 0.43, "longest_run": "The learned potentials MACE-MPA-0, PET-MAD, PET-OMat and PET-OMATPES, relaxation in each (40 atoms): 3.2 min on 4 vCPUs (AMD EPYC)", "time_is_shared_with": ["PET-OMATPES"]}, {"method": "PET-OMATPES (a learned potential that was trained on r²SCAN), at its own relaxed structure and not DFT's", "program": "UPET 0.3.1; MACE 0.3.16; ASE 3.30", "values": {"formation energy": -1.295}, "vCPU_hours": 0.43, "longest_run": "The learned potentials MACE-MPA-0, PET-MAD, PET-OMat and PET-OMATPES, relaxation in each (40 atoms): 3.2 min on 4 vCPUs (AMD EPYC)", "time_is_shared_with": ["MACE-MPA-0"]}], "the local density approximation": [{"method": "LDA", "program": "our DFT code", "notes": ["Its PAW files were made for PBE, and in tests two programs' LDA formation energies typically differed by 0.01 eV per atom, and by 0.02 in oxides."], "values": {"formation energy": -0.517}, "magnetic_order": "antiferromagnetic", "vCPU_hours": 0.28, "longest_run": "Our DFT code, LDA single point with band energies (12 atoms, 216 k-points, bands at 78 k-points, spin-polarised): 10 s on 16 vCPUs (AMD EPYC)"}], "GGAs": [{"method": "BLYP", "program": "our DFT code", "caution": "Some of these results are doubtful; see the notes after them.", "values": {"formation energy": -0.864}, "magnetic_order": "antiferromagnetic", "vCPU_hours": 0.75, "longest_run": "Our DFT code, BLYP relaxation (6 atoms, 288 k-points, spin-polarised, cell with vacuum, 15 steps): 73 s on 16 vCPUs (Intel Xeon)"}, {"method": "PBE", "program": "VASP 6.6.1", "values": {"formation energy": -0.792}, "magnetic_order": "antiferromagnetic"}, {"method": "PBE", "program": "our DFT code", "values": {"formation energy": -0.792}, "magnetic_order": "antiferromagnetic", "vCPU_hours": 0.53, "longest_run": "Our DFT code, PBE relaxation (6 atoms, 288 k-points, spin-polarised, 8 steps): 39 s on 16 vCPUs (Intel Xeon)"}, {"method": "PBEsol", "program": "our DFT code", "values": {"formation energy": -0.68}, "magnetic_order": "antiferromagnetic", "vCPU_hours": 0.34, "longest_run": "Our DFT code, PBEsol relaxation (6 atoms, 288 k-points, spin-polarised, 4 steps): 13 s on 16 vCPUs (AMD EPYC)"}, {"method": "PBEsol", "program": "VASP 6.6.1", "values": {"formation energy": -0.68}, "magnetic_order": "antiferromagnetic"}, {"method": "revPBE", "program": "our DFT code", "caution": "Some of these results are doubtful; see the notes after them.", "values": {"formation energy": -0.851}, "magnetic_order": "antiferromagnetic", "vCPU_hours": 0.92, "longest_run": "Our DFT code, revPBE single point with band energies (12 atoms, 144 k-points, bands at 65 k-points, spin-polarised): 61 s on 16 vCPUs (Intel Xeon)"}, {"method": "RPBE", "program": "our DFT code", "caution": "Some of these results are doubtful; see the notes after them.", "values": {"formation energy": -0.871}, "magnetic_order": "antiferromagnetic", "vCPU_hours": 0.45, "longest_run": "Our DFT code, RPBE single point with band energies (12 atoms, 144 k-points, bands at 30 k-points, spin-polarised): 16 s on 16 vCPUs (AMD EPYC)"}], "GGAs with dispersion forces": [{"method": "BEEF-vdW", "program": "VASP 6.6.1", "values": {"formation energy": -0.946}, "magnetic_order": "antiferromagnetic"}, {"method": "optB86b-vdW", "program": "VASP 6.6.1", "values": {"formation energy": -0.787}, "magnetic_order": "antiferromagnetic"}, {"method": "optB88-vdW", "program": "VASP 6.6.1", "values": {"formation energy": -0.827}, "magnetic_order": "antiferromagnetic"}, {"method": "PBE+D3", "program": "our DFT code", "caution": "Some of these results are doubtful; see the notes after them.", "values": {"formation energy": -0.826}, "magnetic_order": "antiferromagnetic", "vCPU_hours": 0.37, "longest_run": "Our DFT code, PBE+D3 relaxation (6 atoms, 288 k-points, spin-polarised, 6 steps): 19 s on 16 vCPUs (AMD EPYC)"}, {"method": "rev-vdW-DF2", "program": "VASP 6.6.1", "values": {"formation energy": -0.778}, "magnetic_order": "antiferromagnetic"}, {"method": "revPBE+D3", "program": "our DFT code", "caution": "Some of these results are doubtful; see the notes after them.", "values": {"formation energy": -0.915}, "magnetic_order": "antiferromagnetic", "vCPU_hours": 0.58, "longest_run": "Our DFT code, revPBE+D3 single point with band energies (12 atoms, 216 k-points, bands at 50 k-points, spin-polarised): 39 s on 16 vCPUs (Intel Xeon)"}, {"method": "rVV10", "program": "VASP 6.6.1", "values": {"formation energy": -0.735}, "magnetic_order": "antiferromagnetic"}, {"method": "vdW-DF-cx", "program": "VASP 6.6.1", "values": {"formation energy": -0.769}, "magnetic_order": "antiferromagnetic", "notes_on_the_results": {"notes": ["Its formation energy is from antiferromagnetic fcc Mn (space group Fm-3m, not its usual form) and solid Br₂ (space group Cmce)."]}}, {"method": "vdW-DF2", "program": "VASP 6.6.1", "values": {"formation energy": -0.884}, "magnetic_order": "antiferromagnetic"}, {"method": "vdW-DF3-opt2", "program": "VASP 6.6.1", "values": {"formation energy": -0.762}, "magnetic_order": "antiferromagnetic", "notes_on_the_results": {"notes": ["Its formation energy is from antiferromagnetic fcc Mn (space group Fm-3m, not its usual form) and solid Br₂ (space group Cmce)."]}}, {"method": "BEEF-vdW, with its ensemble's spread", "program": "VASP 6.6.1", "relaxed_again_from": "r²SCAN+U+rVV10", "magnetic_order_of_its_ground_state": "antiferromagnetic", "uncertainty_of_the_calculation": {"formation energy": 0.19}, "values": {"formation energy": -0.943}}], "meta-GGAs": [{"method": "LAK", "program": "VASP 6.6.1", "values": {"formation energy": -1.282}, "magnetic_order": "antiferromagnetic"}, {"method": "MS2", "program": "VASP 6.6.1", "values": {"formation energy": -0.967}, "magnetic_order": "antiferromagnetic", "notes_on_the_results": {"notes": ["Its formation energy is from antiferromagnetic distorted δ-Mn (space group I4/mmm, not its usual form) and solid Br₂ (space group Cmce)."]}}, {"method": "revTPSS", "program": "VASP 6.6.1", "notes": ["In our tests this functional took one or more elements, which it isn't run on, to energies that seem too low by over 0.1 eV per atom. A compound could do the same."], "caution": "Some of these results are doubtful; see the notes after them.", "values": {"formation energy": -0.861}, "magnetic_order": "antiferromagnetic"}, {"method": "r²SCAN", "program": "our DFT code", "values": {"formation energy": -1.238, "cohesive energy": 3.2}, "magnetic_order": "antiferromagnetic", "vCPU_hours": 0.45, "longest_run": "Our DFT code, r²SCAN relaxation (12 atoms, 144 k-points, spin-polarised, 4 steps): 25 s on 16 vCPUs (AMD EPYC)", "notes_on_the_results": {"notes": ["Its formation energy is from antiferromagnetic δ-Mn (space group Im-3m, lower in r²SCAN than its usual form) and solid Br₂ (space group Cmce)."]}}, {"method": "r²SCAN", "program": "VASP 6.6.1", "values": {"formation energy": -1.244, "cohesive energy": 3.2}, "magnetic_order": "antiferromagnetic", "notes_on_the_results": {"notes": ["Its formation energy is from antiferromagnetic δ-Mn (space group Im-3m, lower in r²SCAN than its usual form) and solid Br₂ (space group Cmce)."]}}, {"method": "r²SCAN", "program": "ABINIT 10.8.3", "values": {"formation energy": -1.24}, "magnetic_order": "ferromagnetic, undecided", "notes_on_the_results": {"notes": ["Its formation energy is from antiferromagnetic δ-Mn (space group Im-3m, lower in r²SCAN than its usual form) and solid Br₂ (space group Cmce)."]}}, {"method": "r²SCAN+D3", "program": "our DFT code", "caution": "Some of these results are doubtful; see the notes after them.", "values": {"formation energy": -1.254}, "magnetic_order": "antiferromagnetic", "vCPU_hours": 0.36, "longest_run": "Our DFT code, r²SCAN+D3 single point with band energies (12 atoms, 144 k-points, bands at 44 k-points, spin-polarised): 18 s on 16 vCPUs (AMD EPYC)"}, {"method": "r²SCAN+D4", "program": "our DFT code", "values": {"formation energy": -1.245}, "magnetic_order": "antiferromagnetic", "vCPU_hours": 0.34, "longest_run": "Our DFT code, r²SCAN+D4 single point with band energies (12 atoms, 144 k-points, bands at 76 k-points, spin-polarised): 17 s on 16 vCPUs (Intel Xeon)"}, {"method": "r²SCAN+rVV10", "program": "our DFT code", "values": {"formation energy": -1.22, "cohesive energy": 3.36}, "magnetic_order": "antiferromagnetic", "vCPU_hours": 0.51, "longest_run": "Our DFT code, r²SCAN+rVV10 single point with band energies (12 atoms, 144 k-points, bands at 76 k-points, spin-polarised): 34 s on 16 vCPUs (Intel Xeon)", "notes_on_the_results": {"notes": ["Its formation energy is from antiferromagnetic δ-Mn (space group Im-3m, lower in r²SCAN+rVV10 than its usual form) and solid Br₂ (space group Cmce)."]}}, {"method": "SCAN", "program": "VASP 6.6.1", "values": {"formation energy": -1.151}, "magnetic_order": "antiferromagnetic"}], "functionals with a Hubbard U": [{"method": "PBE+U", "program": "our DFT code", "is_fitted_to_such_measurements": true, "notes": ["The reference energies of O₂, F₂, Cl₂ and each metal with a U, and most values of U, were fitted to measured formation enthalpies, which may have included this crystal's."], "values": {"formation energy": -1.153}, "magnetic_order": "ferromagnetic, undecided", "vCPU_hours": 0.14, "longest_run": "Our DFT code, PBE+U relaxation (6 atoms, 72 k-points, spin-polarised, 9 steps): 10 s on 4 vCPUs (AMD EPYC)"}, {"method": "r²SCAN+U+rVV10", "program": "our DFT code", "is_fitted_to_such_measurements": true, "notes": ["The reference energies of O₂, F₂, Cl₂ and each metal with a U, and most values of U, were fitted to measured formation enthalpies, which may have included this crystal's."], "values": {"formation energy": -1.26}, "magnetic_order": "antiferromagnetic", "vCPU_hours": 0.25, "longest_run": "Our DFT code, r²SCAN+U+rVV10 relaxation (6 atoms, 288 k-points, spin-polarised, 5 steps): 13 s on 16 vCPUs (AMD EPYC)"}], "hybrid functionals": [{"method": "B3LYP", "program": "our DFT code", "caution": "Some of these results are doubtful; see the notes after them.", "values": {"formation energy": -1.344}, "magnetic_order": "antiferromagnetic, undecided", "vCPU_hours": 3.6, "longest_run": "Our DFT code, B3LYP relaxation (12 atoms, 16 k-points, spin-polarised, 19 steps): 4.1 min on 16 vCPUs (Intel Xeon)"}, {"method": "HSE06", "program": "our DFT code", "values": {"formation energy": -1.333}, "magnetic_order": "antiferromagnetic, undecided", "vCPU_hours": 2.3, "longest_run": "Our DFT code, HSE06 relaxation (12 atoms, 16 k-points, spin-polarised, 8 steps): 2.0 min on 16 vCPUs (Intel Xeon)"}, {"method": "HSEsol", "program": "our DFT code", "values": {"formation energy": -1.327}, "magnetic_order": "antiferromagnetic", "vCPU_hours": 4.0, "longest_run": "Our DFT code, HSEsol relaxation (12 atoms, 16 k-points, spin-polarised, 7 steps): 7.0 min on 16 vCPUs (Intel Xeon)"}, {"method": "PBE0", "program": "our DFT code", "values": {"formation energy": -1.345}, "magnetic_order": "antiferromagnetic, undecided", "vCPU_hours": 2.5, "longest_run": "Our DFT code, PBE0 relaxation (12 atoms, 9 k-points, spin-polarised, 6 steps): 1.8 min on 16 vCPUs (Intel Xeon)"}, {"method": "r²SCAN0", "program": "our DFT code", "values": {"formation energy": -1.498}, "magnetic_order": "antiferromagnetic, undecided", "vCPU_hours": 2.0, "longest_run": "Our DFT code, r²SCAN0 single point (12 atoms, 16 k-points, spin-polarised): 2.7 min on 16 vCPUs (AMD EPYC)"}, {"method": "r²SCANh", "program": "our DFT code", "values": {"formation energy": -1.368}, "magnetic_order": "antiferromagnetic", "vCPU_hours": 1.8, "longest_run": "Our DFT code, r²SCANh single point (12 atoms, 16 k-points, spin-polarised): 2.3 min on 16 vCPUs (AMD EPYC)"}], "the RPA": [{"method": "RPA", "program": "VASP 6.6.1", "structure_from": "r²SCAN+U+rVV10", "magnetic_order_of_its_ground_state": "antiferromagnetic", "qualified_as": {"formation energy": "from α-Mn"}, "uncertainty_of_the_calculation": {"formation energy": 0.06, "cohesive energy": 0.08}, "notes": ["In our tests on six magnetic compounds with O, S or F and no f element, VASP's RPA missed the measured formation enthalpies by 0.05 eV per atom on average (r²SCAN by 0.08), and bound one of them markedly too weakly.", "The RPA's orbitals, r²SCAN's and not PBEsol's, were chosen here partly because they matched measured energies and volumes slightly better, in tests that may have included this crystal."], "values": {"formation energy": -1.32, "cohesive energy": 2.91}}]}, "without_a_value": [{"methods": ["AM05 in VASP", "OFR2 in VASP"], "why": "It gave no result. The electrons did not reach self-consistency."}, {"methods": ["r²SCAN-L in VASP"], "why": "Our set-up doesn't run it."}, {"methods": ["AFQMC on cohesion"], "why": "Our set-up doesn't run it: As it's set up here, AFQMC walks closed shells at one k-point, so it takes only an insulator without moments, and this crystal isn't one."}, {"methods": ["diffusion Monte Carlo on cohesion"], "why": "Our set-up doesn't run it: As it's set up here, diffusion Monte Carlo takes only an insulator without moments, and this crystal isn't one."}], "notes_on_the_results": {"notes_on_several_methods": [{"methods": ["BLYP", "revPBE", "revTPSS", "B3LYP"], "note": "Its relaxation moved far from the starting structure, so its bonding may differ from the real crystal's."}, {"methods": ["BLYP", "PBE", "PBEsol", "revPBE", "RPBE", "BEEF-vdW"], "note": "Its formation energy is from α-Mn (space group I-43m, taken as ferrimagnetic, unlike the real metal) and solid Br₂ (space group Cmce)."}, {"methods": ["BLYP", "revPBE", "RPBE", "B3LYP"], "note": "Its layers, chains or molecules are all but unbound in this functional, so its volume probably depends on where the relaxation stopped."}, {"methods": ["optB86b-vdW", "optB88-vdW", "PBE+D3", "rev-vdW-DF2", "revPBE+D3", "rVV10", "vdW-DF2", "revTPSS"], "note": "Its formation energy is from antiferromagnetic γ-Mn (space group I4/mmm, not its usual form) and solid Br₂ (space group Cmce)."}, {"methods": ["PBE+D3", "revPBE+D3", "r²SCAN+D3", "HSE06+D3"], "note": "D3's coefficients change steeply with this crystal's size, which may have given it a false cell, energy, modulus or magnetic order."}, {"methods": ["LAK", "r²SCAN+D3", "r²SCAN+D4", "SCAN", "B3LYP", "HSE06", "HSEsol", "PBE0", "r²SCAN0", "r²SCANh"], "note": "Its formation energy is from antiferromagnetic δ-Mn (space group Im-3m, not its usual form) and solid Br₂ (space group Cmce)."}]}}